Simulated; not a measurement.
{"formula": "AgGaS2", "space_group": "Pna2_1", "property": "shifts of the vibrations at Γ with pressure", "method": {"name": "harmonic modes at Γ, from force constants by perturbation theory in r²SCAN, in cells with 2% less and more volume, with the shape and atoms relaxed", "program": "The DFT code, with our own scripts for the modes and their slopes", "known_error": "In our tests on 14 insulators without moments, half of 62 measured slopes, all under 10 cm⁻¹ per GPa, were met within 0.4, and nine in ten within 1.1."}, "notes": ["A Grüneisen parameter is −d ln ν/d ln V, and a slope is that times the frequency over the bulk modulus, both at zero pressure and 0 K.", "Under 50 cm⁻¹ neither a Grüneisen parameter nor a slope counts as a value, since a small error in the forces can change them much.", "In our tests, two codes' Grüneisen parameters differed by up to 0.15 for lines above 170 cm⁻¹, and mostly by up to 0.4 for those from 90 to 150, and none under 90 was compared. For a line near 90 cm⁻¹ that pressure softens fast, they were −5.9 and −4.4.", "Polar modes are taken at their transverse frequencies.", "The remaining notes are on the crystal's structure and ground state.", "r²SCAN puts Cu's and Ag's filled d levels too high, so such a compound's gap is typically 0.6 to 1.1 eV too narrow, and can close."], "values": {"highest_mode_slope_cm-1_per_GPa": 6.6, "highest_mode_gruneisen_parameter": 1.18, "least_gruneisen_parameter_of_modes_from_50_cm-1": -0.2, "modes": [{"frequency_cm-1": 36, "symmetry": "A2", "allowed_in": "Raman", "gruneisen_parameter": null, "slope_cm-1_per_GPa": null, "kinetic_energy_and_motion": "Ag 84%"}, {"frequency_cm-1": 38, "symmetry": "A1", "allowed_in": "Raman and infrared", "gruneisen_parameter": null, "slope_cm-1_per_GPa": null, "kinetic_energy_and_motion": "Ag 80%"}, {"frequency_cm-1": 38, "symmetry": "B1", "allowed_in": "Raman and infrared", "gruneisen_parameter": null, "slope_cm-1_per_GPa": null, "kinetic_energy_and_motion": "Ag 77%"}, {"frequency_cm-1": 43, "symmetry": "A1", "allowed_in": "Raman and infrared", "gruneisen_parameter": null, "slope_cm-1_per_GPa": null, "kinetic_energy_and_motion": "Ag 87%"}, {"frequency_cm-1": 48, "symmetry": "B2", "allowed_in": "Raman and infrared", "gruneisen_parameter": null, "slope_cm-1_per_GPa": null, "kinetic_energy_and_motion": "Ag 85%"}, {"frequency_cm-1": 56, "symmetry": "A2", "allowed_in": "Raman", "gruneisen_parameter": -0.2, "slope_cm-1_per_GPa": -0.2, "kinetic_energy_and_motion": "Ag 76%"}, {"frequency_cm-1": 61, "symmetry": "B1", "allowed_in": "Raman and infrared", "gruneisen_parameter": 0.9, "slope_cm-1_per_GPa": 0.9, "kinetic_energy_and_motion": "Ag 80%"}, {"frequency_cm-1": 61, "symmetry": "A2", "allowed_in": "Raman", "gruneisen_parameter": 1.1, "slope_cm-1_per_GPa": 1.0, "kinetic_energy_and_motion": "Ag 89%"}, {"frequency_cm-1": 63, "symmetry": "B2", "allowed_in": "Raman and infrared", "gruneisen_parameter": 1.4, "slope_cm-1_per_GPa": 1.4, "kinetic_energy_and_motion": "Ag 89%"}, {"frequency_cm-1": 76, "symmetry": "B1", "allowed_in": "Raman and infrared", "gruneisen_parameter": 0.9, "slope_cm-1_per_GPa": 1.0, "kinetic_energy_and_motion": "Ag 47%, Ga 41%"}, {"frequency_cm-1": 86, "symmetry": "A1", "allowed_in": "Raman and infrared", "gruneisen_parameter": 0.3, "slope_cm-1_per_GPa": 0.3, "kinetic_energy_and_motion": "Ga 63%, Ag 19%, S 18%"}, {"frequency_cm-1": 92, "symmetry": "B2", "allowed_in": "Raman and infrared", "gruneisen_parameter": 1.6, "slope_cm-1_per_GPa": 2.3, "kinetic_energy_and_motion": "Ag 48%, Ga 39%"}, {"frequency_cm-1": 100, "symmetry": "A2", "allowed_in": "Raman", "gruneisen_parameter": 0.1, "slope_cm-1_per_GPa": 0.1, "kinetic_energy_and_motion": "Ga 75%, S 21%"}, {"frequency_cm-1": 100, "symmetry": "A1", "allowed_in": "Raman and infrared", "gruneisen_parameter": 1.0, "slope_cm-1_per_GPa": 1.4, "kinetic_energy_and_motion": "Ga 53%, Ag 31%, S 16%"}, {"frequency_cm-1": 128, "symmetry": "B1", "allowed_in": "Raman and infrared", "gruneisen_parameter": 1.1, "slope_cm-1_per_GPa": 2.1, "kinetic_energy_and_motion": "Ga 54%, S 23%, Ag 23%"}, {"frequency_cm-1": 130, "symmetry": "A2", "allowed_in": "Raman", "gruneisen_parameter": 1.4, "slope_cm-1_per_GPa": 2.8, "kinetic_energy_and_motion": "Ga 50%, Ag 27%, S 23%"}, {"frequency_cm-1": 153, "symmetry": "B2", "allowed_in": "Raman and infrared", "gruneisen_parameter": 1.0, "slope_cm-1_per_GPa": 2.2, "kinetic_energy_and_motion": "Ga 66%, S 22%"}, {"frequency_cm-1": 158, "symmetry": "A1", "allowed_in": "Raman and infrared", "gruneisen_parameter": 0.9, "slope_cm-1_per_GPa": 2.2, "kinetic_energy_and_motion": "Ga 61%, S 21%, Ag 17%"}, {"frequency_cm-1": 172, "symmetry": "B2", "allowed_in": "Raman and infrared", "gruneisen_parameter": 0.86, "slope_cm-1_per_GPa": 2.2, "kinetic_energy_and_motion": "Ga 68%, S 22%"}, {"frequency_cm-1": 173, "symmetry": "B1", "allowed_in": "Raman and infrared", "gruneisen_parameter": 1.11, "slope_cm-1_per_GPa": 2.8, "kinetic_energy_and_motion": "Ga 61%, S 25%"}, {"frequency_cm-1": 175, "symmetry": "A2", "allowed_in": "Raman", "gruneisen_parameter": 0.45, "slope_cm-1_per_GPa": 1.2, "kinetic_energy_and_motion": "Ga 73%, S 25%"}, {"frequency_cm-1": 201, "symmetry": "A1", "allowed_in": "Raman and infrared", "gruneisen_parameter": 1.74, "slope_cm-1_per_GPa": 5.2, "kinetic_energy_and_motion": "S 87%"}, {"frequency_cm-1": 202, "symmetry": "B1", "allowed_in": "Raman and infrared", "gruneisen_parameter": 1.69, "slope_cm-1_per_GPa": 5.1, "kinetic_energy_and_motion": "S 81%"}, {"frequency_cm-1": 209, "symmetry": "A2", "allowed_in": "Raman", "gruneisen_parameter": 1.96, "slope_cm-1_per_GPa": 6.1, "kinetic_energy_and_motion": "S 88%"}, {"frequency_cm-1": 220, "symmetry": "A1", "allowed_in": "Raman and infrared", "gruneisen_parameter": 2.04, "slope_cm-1_per_GPa": 6.7, "kinetic_energy_and_motion": "S 84%"}, {"frequency_cm-1": 228, "symmetry": "B2", "allowed_in": "Raman and infrared", "gruneisen_parameter": 1.37, "slope_cm-1_per_GPa": 4.7, "kinetic_energy_and_motion": "S 90%"}, {"frequency_cm-1": 228, "symmetry": "B1", "allowed_in": "Raman and infrared", "gruneisen_parameter": 1.91, "slope_cm-1_per_GPa": 6.5, "kinetic_energy_and_motion": "S 91%"}, {"frequency_cm-1": 234, "symmetry": "B2", "allowed_in": "Raman and infrared", "gruneisen_parameter": 1.99, "slope_cm-1_per_GPa": 6.9, "kinetic_energy_and_motion": "S 89%"}, {"frequency_cm-1": 237, "symmetry": "A2", "allowed_in": "Raman", "gruneisen_parameter": 1.77, "slope_cm-1_per_GPa": 6.2, "kinetic_energy_and_motion": "S 91%"}, {"frequency_cm-1": 281, "symmetry": "A2", "allowed_in": "Raman", "gruneisen_parameter": 1.48, "slope_cm-1_per_GPa": 6.2, "kinetic_energy_and_motion": "S 84%; stretches Ga–S"}, {"frequency_cm-1": 284, "symmetry": "A1", "allowed_in": "Raman and infrared", "gruneisen_parameter": 1.47, "slope_cm-1_per_GPa": 6.2, "kinetic_energy_and_motion": "S 99%"}, {"frequency_cm-1": 297, "symmetry": "B1", "allowed_in": "Raman and infrared", "gruneisen_parameter": 1.5, "slope_cm-1_per_GPa": 6.6, "kinetic_energy_and_motion": "S 79%, Ga 21%; stretches Ga–S"}, {"frequency_cm-1": 306, "symmetry": "A1", "allowed_in": "Raman and infrared", "gruneisen_parameter": 1.44, "slope_cm-1_per_GPa": 6.6, "kinetic_energy_and_motion": "S 63%, Ga 36%; stretches Ga–S"}, {"frequency_cm-1": 318, "symmetry": "B2", "allowed_in": "Raman and infrared", "gruneisen_parameter": 1.28, "slope_cm-1_per_GPa": 6.0, "kinetic_energy_and_motion": "S 65%, Ga 35%; stretches Ga–S"}, {"frequency_cm-1": 324, "symmetry": "B2", "allowed_in": "Raman and infrared", "gruneisen_parameter": 1.49, "slope_cm-1_per_GPa": 7.2, "kinetic_energy_and_motion": "S 73%, Ga 27%; stretches Ga–S"}, {"frequency_cm-1": 332, "symmetry": "A2", "allowed_in": "Raman", "gruneisen_parameter": 1.41, "slope_cm-1_per_GPa": 6.9, "kinetic_energy_and_motion": "S 70%, Ga 29%; stretches Ga–S"}, {"frequency_cm-1": 335, "symmetry": "B1", "allowed_in": "Raman and infrared", "gruneisen_parameter": 1.27, "slope_cm-1_per_GPa": 6.3, "kinetic_energy_and_motion": "S 73%, Ga 27%; stretches Ga–S"}, {"frequency_cm-1": 348, "symmetry": "A1", "allowed_in": "Raman and infrared", "gruneisen_parameter": 1.45, "slope_cm-1_per_GPa": 7.5, "kinetic_energy_and_motion": "S 80%, Ga 20%; stretches Ga–S"}, {"frequency_cm-1": 355, "symmetry": "B1", "allowed_in": "Raman and infrared", "gruneisen_parameter": 1.42, "slope_cm-1_per_GPa": 7.5, "kinetic_energy_and_motion": "S 82%, Ga 18%; stretches Ga–S"}, {"frequency_cm-1": 358, "symmetry": "B2", "allowed_in": "Raman and infrared", "gruneisen_parameter": 1.43, "slope_cm-1_per_GPa": 7.6, "kinetic_energy_and_motion": "S 86%; stretches Ga–S"}, {"frequency_cm-1": 361, "symmetry": "A2", "allowed_in": "Raman", "gruneisen_parameter": 1.38, "slope_cm-1_per_GPa": 7.4, "kinetic_energy_and_motion": "S 82%, Ga 18%; stretches Ga–S"}, {"frequency_cm-1": 361, "symmetry": "B2", "allowed_in": "Raman and infrared", "gruneisen_parameter": 1.14, "slope_cm-1_per_GPa": 6.1, "kinetic_energy_and_motion": "S 98%; stretches Ga–S"}, {"frequency_cm-1": 365, "symmetry": "A2", "allowed_in": "Raman", "gruneisen_parameter": 1.23, "slope_cm-1_per_GPa": 6.7, "kinetic_energy_and_motion": "S 85%, Ga 15%; stretches Ga–S"}, {"frequency_cm-1": 370, "symmetry": "A1", "allowed_in": "Raman and infrared", "gruneisen_parameter": 1.39, "slope_cm-1_per_GPa": 7.6, "kinetic_energy_and_motion": "S 82%, Ga 17%; stretches Ga–S"}, {"frequency_cm-1": 373, "symmetry": "B1", "allowed_in": "Raman and infrared", "gruneisen_parameter": 1.18, "slope_cm-1_per_GPa": 6.6, "kinetic_energy_and_motion": "S 85%, Ga 15%; stretches Ga–S"}], "bulk_modulus_GPa": 67, "percent_change_of_axes_for_1_percent_of_volume": {"a": 0.4, "b": 0.34, "c": 0.26}}, "measured": ["Measured on AgGaS2 (I-42d): bulk modulus 72.2 GPa (average of published measurements).", "Measured on AgGaS2 (I-42d): bulk modulus 60 GPa (isothermal, static compression).", "Measured on AgGaS2 (chalcopyrite, I-42d): bulk modulus 67 GPa."], "structure": {"cell": {"a": 6.631, "b": 8.043, "c": 6.478}, "sites": [["Ag", "4a", 0.0856, 0.1263, 0], ["Ga", "4a", 0.0689, 0.6261, 0.008], ["S", "4a", 0.0589, 0.6083, 0.6545], ["S", "4a", 0.1001, 0.1404, 0.6097]], "relaxed_in": "r²SCAN", "starting_structure": "a guess, made by putting other elements into another crystal's structure, and relaxing or resizing it with learned potentials"}, "ground_state": {"method": "r²SCAN", "program": "dft", "energy_above_hull_meV_per_atom": 0, "magnetic_order": "none"}, "notes_on_the_results": {"notes": ["A separate calculation of its harmonic spectrum, by frozen waves, found no imaginary mode at its own wavevectors."]}, "run_times": {"this_property": ["r²SCAN relaxation in a fixed cell, 6 runs (16 atoms, 120 k-points): from 21 s (2 steps) to 43 s (5 steps) on 16 vCPUs (AMD EPYC), summing to 2.8 min.", "r²SCAN DFPT Γ-point phonons with their ground state, 3 runs (16 atoms, 48 k-points): 76 to 91 s each on 16 vCPUs (Intel Xeon), summing to 4.1 min.", "Together these used 1.8 vCPU-hours."]}}